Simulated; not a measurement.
{"material": "Fm-3m Pd(111) on P4/mmm MnPt(101)", "family": "joints between two conductors", "design": {"substrate": "MnPt", "film": "Pd", "fit": 1}, "method": "One abrupt interface between two stoichiometric slabs in vacuum, at 0 K, with the film strained to the substrate. Indices are on the axes of each space group's standard setting. Each crystal was relaxed beforehand in r²SCAN+rVV10 in VASP. The learned potential PET-MAD ranked its faces and endings, and with D3 chose the arrangement, and but for magnetic metals and some other magnets set the film's thinning and inner displacements and each slab's far face, which DFT holds as they are. r²SCAN+rVV10 in our DFT code (PAW, 480 eV, dipole correction) relaxed up to 6 Å on each side of the interface, and the same atoms of each slab alone, for up to three pairs of endings. The values are those of the pair with the highest work of separation less the cost of its two cuts, which is the potential's less what the bare slabs gain in DFT.", "check_against_measurements": {"summary": "The works were compared with published values for 30 pairs. The 6 pairs of solid elements, whose values rest on estimated surface energies, were 0.27 J/m² off (root mean square), but the 24 of a metal on a carbide, nitride or boride, mostly measured as liquid drops and then raised by 28% (the median by which the solid metals' calculated surface energies exceed their liquids' measured surface tensions), were 1.3 J/m² too high on average, and their differences hardly beat predicting none (1.15 against 1.26 J/m²). The work functions of 41 faces, nearly all of elements, were 0.31 eV off, and 0.11 eV too low on average. Works between other compounds, and the distance, are unchecked. About a fifth of the library was added after this comparison: most of its magnets, ordered alloys and semimetals, every crystal of over 24 atoms, and those with Pr, Nd or a noble gas.", "properties": {"work of separation": {"bar": "missed, with an error in a change of 1.18 J/m², against a bar of 0.45 and 1.44 for predicting no change", "least_change_taken_as_resolved": "1.45 J/m²"}, "contact potential": {"bar": "missed, with an error in a change of 0.41 eV, against a bar of 0.30 and 0.82 for predicting no change", "least_change_taken_as_resolved": "0.45 eV"}}}, "warnings": ["r²SCAN often makes a magnetic metal's moments too large, as it may MnPt's.", "Nothing tests how far the two crystals would react in time, or whether this interface could be grown. Other faces, endings or oxygen contents can give very different values."], "caution": "Some of these results are doubtful; see the notes after them.", "substrate": {"formula": "MnPt", "space_group": "P4/mmm", "lattice_lengths_A": [2.826, 2.826, 3.649], "face": "(101)", "cells_in_the_ending": 1, "outer_planes_before_relaxing": "Mn₂Pt₂, Mn₂Pt₂ at 2.2 Å", "on_the_relaxed_bare_face": "each element's outermost atom lies at a depth of 0.0 Å for Mn and 0.1 Å for Pt", "bare_work_function_eV": 5.01}, "film": {"formula": "Pd", "space_group": "Fm-3m", "lattice_lengths_A": [3.897, 3.897, 3.897], "face": "(111)", "cells_in_the_ending": 1, "outer_planes_before_relaxing": "Pd, Pd at 2.3 Å", "note": "The lattice lengths are the unstrained crystal's, and the bare levels the strained film's.", "bare_work_function_eV": 5.34}, "fit": "4 cells of Pd(111) on 1 of MnPt(101), with [10-1] along [1-1-1], in 26.1 Å² and 48 atoms; the film is strained by +2.5% and −3.3% in the plane and +0.7% along its normal", "values": {"work_of_separation_J_per_m2": 4.18, "shortest_distance_across_A": 2.68, "contact_potential_eV": 0.33}, "standard_errors": {}, "definitions": {"work_of_separation_J_per_m2": "The energy to part the interface into two relaxed slabs, with the film still strained.", "shortest_distance_across_A": "The shortest distance between an atom of the substrate and one of the film.", "contact_potential_eV": "The film's work function less the substrate's, on the bare faces that join."}, "search": ["the learned potential PET-MAD, with D3's dispersion, relaxed 32 placings, and has a work of separation of 5.13 J/m² for this one", "MnPt ends, before relaxing and in one cell of its face, in Mn₂Pt₂, Mn₂Pt₂ at 2.2 Å", "MnPt's (101) is (111) on the fcc-like axes that are often used for it", "the potential has no spin, and was given V in place of Mn", "in the search, magnetic MnPt kept its bulk's structure throughout"], "other_endings": [], "bonding": "shortest distance across 2.68 Å (Pd–Mn, the film's atom first); contacts within 1.17 times their covalent radii and 0.7 Å of both atoms' shortest: Pd–Mn 23.0 per nm² at 2.68 Å, Pd–Pt 23.0 per nm² at 2.74–2.79 Å", "magnetism": ["bulk MnPt is antiferromagnetic, with 4.0 µB on Mn, which came lowest from 6 collinear starts in VASP's r²SCAN before it was relaxed, by 72 meV for each magnetic atom; longer and non-collinear orders weren't tried, and the real crystal's may differ", "in our DFT code's spheres, which differ from VASP's, its magnetic atoms nearest the interface have 4.1 µB on Mn, against 4.2 µB on Mn at the bare face; inside the slab they have 4.0 µB on Mn", "MnPt's cells are counted as magnetic ones, and its slab's moments needn't cancel", "with spins started as in the bulk, the joined cell has −8.2 µB, and its parts 0.0"], "moments_of_the_structures_atoms_bohr_magnetons": [4.18, 0.0, -4.18, 0.0, 4.05, 0.0, -4.05, 0.0, 4.02, 0.0, -4.02, 0.0, 4.01, 0.0, -4.01, -0.0, 3.96, -0.0, -3.96, -0.0, 4.07, -0.02, -4.06, -0.02, -0.37, -0.48, -0.44, -0.43, -0.34, -0.1, -0.37, -0.47, -0.45, -0.42, -0.32, -0.09, -0.37, -0.47, -0.45, -0.42, -0.32, -0.16, -0.37, -0.46, -0.45, -0.38, -0.3, -0.1], "structure": {"cell_A": [[5.411, 0.0, 0.0], [2.46, 4.82, 0.0], [0.0, 0.0, 38.4]], "symbols": "Mn Pt Mn Pt Mn Pt Mn Pt Mn Pt Mn Pt Mn Pt Mn Pt Mn Pt Mn Pt Mn Pt Mn Pt Pd Pd Pd Pd Pd Pd Pd Pd Pd Pd Pd Pd Pd Pd Pd Pd Pd Pd Pd Pd Pd Pd Pd Pd", "substrate_atoms": 24, "positions_from_the_learned_potential_A": [[4.43, 2.71, 6.9], [3.2, 0.3, 6.9], [0.49, 0.3, 6.9], [1.72, 2.71, 6.9], [1.97, 1.21, 9.13], [3.2, 3.62, 9.13], [5.91, 3.62, 9.13], [4.68, 1.21, 9.13], [7.38, 4.52, 11.37], [6.15, 2.11, 11.37], [3.45, 2.11, 11.37], [4.68, 4.52, 11.37], [4.92, 3.01, 13.6], [3.69, 0.6, 13.6], [0.98, 0.6, 13.6], [2.22, 3.01, 13.6], [2.46, 1.51, 15.84], [3.69, 3.92, 15.84], [6.4, 3.92, 15.84], [5.17, 1.51, 15.84], [0.0, 0.0, 18.07], [6.64, 2.41, 18.07], [3.94, 2.41, 18.07], [2.71, 0.0, 18.07], [4.33, 2.65, 31.5], [2.92, 1.79, 29.24], [1.52, 0.94, 27.0], [4.07, 2.49, 24.77], [2.68, 1.65, 22.52], [2.56, 3.23, 20.21], [3.1, 0.24, 31.5], [4.15, 4.2, 29.24], [2.75, 3.35, 27.0], [2.83, 0.08, 24.77], [3.9, 4.05, 22.52], [1.29, 0.79, 20.27], [1.62, 2.65, 31.5], [5.63, 1.79, 29.24], [4.23, 0.94, 27.0], [1.36, 2.49, 24.77], [5.38, 1.64, 22.52], [5.23, 3.2, 20.27], [0.39, 0.24, 31.5], [6.86, 4.2, 29.24], [5.46, 3.35, 27.0], [0.13, 0.08, 24.77], [6.62, 4.05, 22.52], [4.04, 0.82, 20.2]], "relaxed_positions_A": [[4.43, 2.71, 6.9], [3.2, 0.3, 6.9], [0.49, 0.3, 6.9], [1.72, 2.71, 6.9], [1.97, 1.21, 9.13], [3.2, 3.62, 9.13], [5.91, 3.62, 9.13], [4.68, 1.21, 9.13], [7.38, 4.52, 11.37], [6.15, 2.11, 11.37], [3.45, 2.11, 11.37], [4.68, 4.52, 11.37], [4.92, 3.01, 13.6], [3.68, 0.6, 13.59], [0.98, 0.6, 13.6], [2.21, 3.01, 13.59], [2.44, 1.5, 15.84], [3.67, 3.9, 15.81], [6.38, 3.91, 15.84], [5.14, 1.49, 15.81], [-0.02, -0.01, 18.1], [6.62, 2.4, 18.0], [3.92, 2.4, 18.1], [2.69, -0.01, 18.0], [4.33, 2.65, 31.54], [2.93, 1.79, 29.28], [1.53, 0.94, 27.05], [4.07, 2.49, 24.79], [2.67, 1.64, 22.55], [2.54, 3.21, 20.25], [3.1, 0.24, 31.54], [4.16, 4.2, 29.28], [2.76, 3.35, 27.05], [2.83, 0.08, 24.8], [3.9, 4.05, 22.53], [1.31, 0.8, 20.28], [1.63, 2.65, 31.54], [5.63, 1.79, 29.28], [4.23, 0.94, 27.05], [1.36, 2.49, 24.8], [5.38, 1.64, 22.53], [5.24, 3.21, 20.28], [0.4, 0.24, 31.54], [6.86, 4.2, 29.28], [5.46, 3.35, 27.05], [0.13, 0.08, 24.79], [6.61, 4.05, 22.55], [4.02, 0.8, 20.25]], "largest_force_eV_per_A": 0.016}, "notes_on_the_results": {"warnings": ["The joined cell's moment differs from its parts' by more than an interface usually changes it, so the work includes a change of magnetic state."]}, "run_times": ["structure search with the learned potential PET-MAD and D3 (48 atoms): 92 s on 16 vCPUs (AMD EPYC).", "r²SCAN+rVV10 relaxation of a slab in our DFT code (48 atoms): 1,613 s on 16 vCPUs (AMD EPYC).", "r²SCAN+rVV10 single point of a slab in our DFT code, 3 runs (24 to 48 atoms): 67 to 400 s each on 16 vCPUs (AMD EPYC, Intel Xeon).", "r²SCAN+rVV10 relaxation of a slab in our DFT code, 2 runs (24 atoms): 41 to 103 s each on 16 vCPUs (AMD EPYC, Intel Xeon)."]}